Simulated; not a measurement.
{"material": "amorphous Si₀.₇Zr₀.₃O₂ on Ge", "family": "amorphous insulators on silicon, germanium and other cubic channels", "design": {"channel": "Ge", "host": "Si", "guest": "Zr", "share": 0.3, "nitrogen": 0}, "what": "one periodic stack of amorphous Si₀.₇Zr₀.₃O₂ and Ge(001), with two interfaces", "formula": "Zr13Ge88O104Si31", "method": "A stack is periodic, with two abrupt interfaces on Ge(001), and has no native oxide, interlayer, hydrogen or fixed charge. The insulator has just enough extra anions to take the electrons of the faces' cut bonds. The insulator was melted and quenched between the faces by the learned potential PET-MAD, with every mass set to 25 u, under restraints that keep the channel whole, its back bonds free of anions, the anions apart and the film unpolarised. Then r²SCAN relaxed it for up to about eight steps at one k-point, with the channel's inner planes held, and lined up the two sides by the potentials at their atoms. The insulator's edges are medians over 6 cells of the glass alone, which PET-MAD quenched and r²SCAN relaxed. They are from PBE0 with 1/ε∞ of exact exchange, in one snapshot of PET-MAD's zero-point and 300 K vibrations. The channel's edges are HSE06's at r²SCAN's lattice, with the valence edge raised as spin–orbit coupling raises r²SCAN's. The code is our DFT code, but for the channel's lattice and spin–orbit shift and the glass's ε∞, which are VASP's.", "check_against_measurements": {"summary": "This method failed its check, against internal photoemission from one group on 12 channels and photoemission from seven groups on silicon. Between channels, a change in the insulator's conduction edge over the channel's valence edge was 0.68 eV off (root mean square), where 0.5 was allowed and predicting no change gives 0.70. A change of insulator was 0.69 eV off for electrons, against 0.64, and 0.87 for holes, against 0.92. Without silica, both were about twice as far off as predicting no change. Against internal photoemission, the conduction edges of insulators other than silica lay 0.5 eV too low on silicon, on average, and 0.5 eV too high on germanium. Barriers for holes were 0.7 eV too high on average, and Al₂O₃'s and HfO₂'s on silicon 0.9 to 2.3 eV too high. Nine of the alloy channels weren't compared, SiGe among them. The channel's gap, which the barrier for electrons subtracts, is unchecked, as are the density, the permittivity and the bonds.", "properties": {}}, "caveats": ["The potential feels no long-range field, and it sets where the ions near the interface end up, and so the interface's dipole. Melting eight pairs again in r²SCAN moved their mean barriers by up to 0.7 eV, and the standard errors leave that out.", "A stack has a gap if r²SCAN gives it over 0.3 eV at its one k-point. The others are averaged in, and the mean is unsound if they are the majority.", "By our own rule, a cell is partly crystallised if its cations' strongest Bragg peak is over half a perfect crystal's. Glassy ones have 0.15 to 0.4 of it, and some lie between.", "The hybrid's gaps of these glasses can miss those of real films by about 2 eV either way. Silica's is 9.9 eV against a measured 8.9 (Afanas'ev and Stesmans, 2000)."], "this_stack": {"electron_barrier_ev": 3.388, "hole_barrier_ev": 4.185, "r2scan_gap_at_one_k_point_ev": 1.023}, "mean_of_all_stacks": {"electron_barrier_ev": 3.695, "hole_barrier_ev": 3.878, "percent_with_a_gap": 90.0}, "partly_crystallised": false, "strongest_bragg_peak_of_the_cations": 0.155, "mean_atom_of_the_channel_faces": {"bonds_to_insulator_anions": 2.0, "bonds_to_insulator_cations": 0.062, "bonds_along_the_face": 0.0, "share_with_under_four_bonds": 0.125}, "largest_force_left_ev_angstrom": 0.198, "quench_ps": 13.8, "structure_from_learned_potential": {"lattice_angstrom": [[11.361, 0.0, 0.0], [0.0, 11.361, 0.0], [0.0, 0.0, 32.799]], "sites_fractional": [["Ge", 0.0328, 0.0313, 0.4336], ["Ge", 0.2349, 0.2466, 0.4417], ["Ge", 0.982, 0.4712, 0.4513], ["Ge", 0.2777, 0.7743, 0.4311], ["Ge", 0.4824, 0.9867, 0.4341], ["Ge", 0.7728, 0.264, 0.4221], ["Ge", 0.5232, 0.5201, 0.4321], ["Ge", 0.7344, 0.7246, 0.4298], ["Ge", 0.116, 0.3811, 0.3926], ["Ge", 0.37, 0.1325, 0.3922], ["Ge", 0.1304, 0.8811, 0.3902], ["Ge", 0.3785, 0.6255, 0.3892], ["Ge", 0.6275, 0.3814, 0.3866], ["Ge", 0.8902, 0.1242, 0.3854], ["Ge", 0.6244, 0.8753, 0.3905], ["Ge", 0.8876, 0.6098, 0.3932], ["Ge", 0.0082, 0.2559, 0.3449], ["Ge", 0.2542, 0.0042, 0.3466], ["Ge", 0.9993, 0.7502, 0.3494], ["Ge", 0.2482, 0.4978, 0.3486], ["Ge", 0.499, 0.2504, 0.3476], ["Ge", 0.7518, 0.9988, 0.3475], ["Ge", 0.5017, 0.7519, 0.3462], ["Ge", 0.7552, 0.5057, 0.3458], ["Ge", 0.125, 0.125, 0.3031], ["Ge", 0.375, 0.375, 0.3031], ["Ge", 0.125, 0.625, 0.3031], ["Ge", 0.375, 0.875, 0.3031], ["Ge", 0.625, 0.125, 0.3031], ["Ge", 0.875, 0.375, 0.3031], ["Ge", 0.625, 0.625, 0.3031], ["Ge", 0.875, 0.875, 0.3031], ["Ge", 0.0, 0.0, 0.2598], ["Ge", 0.25, 0.25, 0.2598], ["Ge", 0.0, 0.5, 0.2598], ["Ge", 0.25, 0.75, 0.2598], ["Ge", 0.5, 0.0, 0.2598], ["Ge", 0.75, 0.25, 0.2598], ["Ge", 0.5, 0.5, 0.2598], ["Ge", 0.75, 0.75, 0.2598], ["Ge", 0.125, 0.375, 0.2165], ["Ge", 0.375, 0.125, 0.2165], ["Ge", 0.125, 0.875, 0.2165], ["Ge", 0.375, 0.625, 0.2165], ["Ge", 0.625, 0.375, 0.2165], ["Ge", 0.875, 0.125, 0.2165], ["Ge", 0.625, 0.875, 0.2165], ["Ge", 0.875, 0.625, 0.2165], ["Ge", 0.0, 0.25, 0.1732], ["Ge", 0.25, 0.0, 0.1732], ["Ge", 0.0, 0.75, 0.1732], ["Ge", 0.25, 0.5, 0.1732], ["Ge", 0.5, 0.25, 0.1732], ["Ge", 0.75, 0.0, 0.1732], ["Ge", 0.5, 0.75, 0.1732], ["Ge", 0.75, 0.5, 0.1732], ["Ge", 0.125, 0.125, 0.1299], ["Ge", 0.375, 0.375, 0.1299], ["Ge", 0.125, 0.625, 0.1299], ["Ge", 0.375, 0.875, 0.1299], ["Ge", 0.625, 0.125, 0.1299], ["Ge", 0.875, 0.375, 0.1299], ["Ge", 0.625, 0.625, 0.1299], ["Ge", 0.875, 0.875, 0.1299], ["Ge", 0.9959, 0.0098, 0.0837], ["Ge", 0.253, 0.2504, 0.0832], ["Ge", 0.0061, 0.4925, 0.0874], ["Ge", 0.2482, 0.7547, 0.0874], ["Ge", 0.5089, 0.9954, 0.086], ["Ge", 0.7438, 0.26, 0.0871], ["Ge", 0.5005, 0.4984, 0.0836], ["Ge", 0.7503, 0.7506, 0.0869], ["Ge", 0.1235, 0.3788, 0.0373], ["Ge", 0.405, 0.139, 0.0446], ["Ge", 0.1315, 0.8856, 0.0441], ["Ge", 0.3713, 0.6326, 0.0432], ["Ge", 0.617, 0.3638, 0.0386], ["Ge", 0.8717, 0.1521, 0.0408], ["Ge", 0.6327, 0.8701, 0.0394], ["Ge", 0.8831, 0.6245, 0.0499], ["Ge", 0.9672, 0.2981, 0.986], ["Ge", 0.2834, 0.002, 0.0075], ["Ge", 0.0191, 0.7353, 0.0077], ["Ge", 0.2259, 0.5363, 0.9986], ["Ge", 0.5229, 0.2197, 0.9805], ["Ge", 0.7428, 0.0267, 0.0005], ["Ge", 0.4684, 0.7758, 0.9969], ["Ge", 0.745, 0.5172, 0.0078], ["O", 0.8473, 0.4474, 0.9684], ["O", 0.2055, 0.2371, 0.714], ["Si", 0.1514, 0.5624, 0.8498], ["O", 0.8579, 0.2222, 0.8507], ["Si", 0.5339, 0.4052, 0.7095], ["O", 0.6145, 0.2433, 0.6265], ["O", 0.8084, 0.2893, 0.6787], ["O", 0.8258, 0.0386, 0.955], ["O", 0.1633, 0.8162, 0.7551], ["O", 0.7477, 0.6845, 0.7368], ["O", 0.607, 0.0741, 0.9767], ["O", 0.9866, 0.7632, 0.6108], ["Si", 0.9875, 0.7244, 0.6584], ["O", 0.6488, 0.5881, 0.8004], ["O", 0.2312, 0.4236, 0.6061], ["O", 0.5347, 0.8039, 0.8055], ["O", 0.2534, 0.6248, 0.7245], ["O", 0.8981, 0.8471, 0.5418], ["Si", 0.4297, 0.715, 0.5848], ["O", 0.6812, 0.4884, 0.9117], ["Si", 0.8263, 0.8529, 0.8267], ["O", 0.1144, 0.7564, 0.6775], ["O", 0.7016, 0.6503, 0.6601], ["O", 0.7051, 0.0757, 0.6677], ["O", 0.4426, 0.1294, 0.9343], ["O", 0.0555, 0.1035, 0.6871], ["Si", 0.6955, 0.5624, 0.7545], ["Si", 0.7133, 0.0484, 0.7713], ["O", 0.5435, 0.6645, 0.8704], ["O", 0.2738, 0.2812, 0.9175], ["Zr", 0.9548, 0.4458, 0.6967], ["Zr", 0.7173, 0.3045, 0.5663], ["O", 0.619, 0.2989, 0.7224], ["O", 0.8208, 0.0984, 0.7443], ["O", 0.1138, 0.772, 0.5442], ["O", 0.1253, 0.2178, 0.6041], ["O", 0.3548, 0.2215, 0.6415], ["Si", 0.7509, 0.7466, 0.6922], ["O", 0.9547, 0.5859, 0.6617], ["Si", 0.2278, 0.7081, 0.5256], ["O", 0.06, 0.9659, 0.9194], ["O", 0.8701, 0.3576, 0.448], ["O", 0.7627, 0.0055, 0.5073], ["Si", 0.3567, 0.3867, 0.936], ["Si", 0.827, 0.5043, 0.9208], ["O", 0.106, 0.0995, 0.768], ["O", 0.118, 0.6389, 0.9816], ["Si", 0.6585, 0.0955, 0.4944], ["O", 0.6922, 0.1686, 0.4537], ["O", 0.8758, 0.9169, 0.8661], ["Si", 0.6112, 0.7012, 0.8277], ["Si", 0.8552, 0.9008, 0.4986], ["O", 0.7353, 0.7532, 0.8442], ["Zr", 0.5775, 0.0025, 0.9136], ["O", 0.5792, 0.417, 0.5778], ["O", 0.3286, 0.7771, 0.8358], ["Si", 0.4284, 0.8784, 0.8284], ["Zr", 0.8973, 0.9066, 0.9258], ["O", 0.0092, 0.2636, 0.9373], ["O", 0.3281, 0.828, 0.6965], ["O", 0.57, 0.6921, 0.5814], ["Si", 0.2994, 0.1431, 0.9283], ["O", 0.6227, 0.2817, 0.9424], ["O", 0.2439, 0.8287, 0.9108], ["O", 0.9329, 0.8033, 0.7995], ["O", 0.228, 0.3878, 0.4727], ["O", 0.9685, 0.9551, 0.4747], ["O", 0.0774, 0.6801, 0.8607], ["Si", 0.359, 0.3676, 0.493], ["O", 0.5742, 0.5244, 0.7316], ["O", 0.3523, 0.7541, 0.5451], ["Zr", 0.2249, 0.1009, 0.8128], ["O", 0.4635, 0.4157, 0.9042], ["Zr", 0.7841, 0.269, 0.7411], ["Si", 0.5996, 0.3703, 0.9047], ["Si", 0.1784, 0.5428, 0.7554], ["Si", 0.0723, 0.1758, 0.7288], ["Si", 0.175, 0.9414, 0.893], ["O", 0.278, 0.5689, 0.8725], ["O", 0.9326, 0.6185, 0.5498], ["O", 0.4114, 0.3361, 0.9781], ["Si", 0.7424, 0.1988, 0.6466], ["O", 0.688, 0.1718, 0.7988], ["O", 0.0661, 0.3686, 0.6594], ["O", 0.8357, 0.398, 0.534], ["O", 0.1449, 0.9361, 0.8436], ["O", 0.2692, 0.9849, 0.6409], ["O", 0.407, 0.8049, 0.6217], ["O", 0.4774, 0.9053, 0.876], ["Si", 0.6142, 0.9881, 0.6916], ["O", 0.3582, 0.3862, 0.5435], ["O", 0.1302, 0.1352, 0.4568], ["O", 0.7956, 0.4585, 0.7465], ["O", 0.4611, 0.4576, 0.477], ["O", 0.1239, 0.1947, 0.848], ["O", 0.899, 0.4367, 0.8886], ["O", 0.8165, 0.2057, 0.6045], ["Si", 0.3731, 0.9004, 0.6571], ["Si", 0.8981, 0.488, 0.5656], ["O", 0.3815, 0.9014, 0.9824], ["Si", 0.7194, 0.1997, 0.8481], ["O", 0.0992, 0.4337, 0.8513], ["O", 0.2653, 0.0566, 0.8908], ["O", 0.744, 0.9398, 0.7995], ["Si", 0.2993, 0.3044, 0.7454], ["O", 0.8819, 0.7929, 0.6817], ["O", 0.0155, 0.4243, 0.5822], ["Zr", 0.0075, 0.2971, 0.8749], ["O", 0.6396, 0.1888, 0.5308], ["O", 0.627, 0.6246, 0.4508], ["O", 0.929, 0.8047, 0.973], ["O", 0.5425, 0.02, 0.4824], ["O", 0.3272, 0.2169, 0.7817], ["Zr", 0.6353, 0.5607, 0.615], ["O", 0.2844, 0.504, 0.9492], ["O", 0.1699, 0.6057, 0.8001], ["O", 0.6394, 0.3127, 0.8617], ["O", 0.6856, 0.863, 0.9268], ["O", 0.7952, 0.7944, 0.4731], ["O", 0.6599, 0.6236, 0.9818], ["O", 0.8276, 0.646, 0.9203], ["O", 0.224, 0.7127, 0.4767], ["O", 0.2294, 0.0978, 0.9683], ["O", 0.2359, 0.418, 0.7643], ["O", 0.4767, 0.721, 0.9453], ["Zr", 0.4648, 0.3283, 0.6193], ["O", 0.3746, 0.9929, 0.8087], ["O", 0.0484, 0.5267, 0.7371], ["Zr", 0.6535, 0.6887, 0.9234], ["O", 0.5329, 0.4462, 0.6598], ["O", 0.7926, 0.4937, 0.6001], ["O", 0.4024, 0.358, 0.7169], ["Si", 0.2932, 0.4925, 0.5692], ["Si", 0.9822, 0.7491, 0.5622], ["O", 0.371, 0.233, 0.4755], ["Zr", 0.198, 0.1388, 0.6521], ["O", 0.3861, 0.5764, 0.594], ["Si", 0.213, 0.7603, 0.7137], ["O", 0.6053, 0.0256, 0.7397], ["O", 0.4863, 0.9819, 0.6697], ["O", 0.668, 0.0891, 0.8743], ["O", 0.6648, 0.8571, 0.6904], ["Si", 0.103, 0.3558, 0.6123], ["O", 0.2152, 0.5694, 0.5387], ["O", 0.3807, 0.877, 0.45], ["Zr", 0.1021, 0.7881, 0.8116], ["Zr", 0.3593, 0.7103, 0.8919], ["O", 0.9752, 0.2826, 0.7359]]}, "structure_after_r2scan": {"lattice_angstrom": [[11.361, 0.0, 0.0], [0.0, 11.361, 0.0], [0.0, 0.0, 32.799]], "sites_fractional": [["Ge", 0.0319, 0.0238, 0.4338], ["Ge", 0.2619, 0.2074, 0.4476], ["Ge", 0.9722, 0.4591, 0.4557], ["Ge", 0.2717, 0.7704, 0.4309], ["Ge", 0.4834, 0.9709, 0.4341], ["Ge", 0.7656, 0.2604, 0.4233], ["Ge", 0.5257, 0.5146, 0.4327], ["Ge", 0.7348, 0.7172, 0.4304], ["Ge", 0.0907, 0.4047, 0.3914], ["Ge", 0.3775, 0.1222, 0.3905], ["Ge", 0.1283, 0.8773, 0.3901], ["Ge", 0.3764, 0.6207, 0.3916], ["Ge", 0.6289, 0.3806, 0.3866], ["Ge", 0.8863, 0.1214, 0.3882], ["Ge", 0.6261, 0.8667, 0.3892], ["Ge", 0.8925, 0.6045, 0.3922], ["Ge", 0.0051, 0.2537, 0.3461], ["Ge", 0.2508, 0.0008, 0.3462], ["Ge", 0.9985, 0.7484, 0.348], ["Ge", 0.2455, 0.4973, 0.3484], ["Ge", 0.5, 0.2519, 0.347], ["Ge", 0.7515, 0.9976, 0.3472], ["Ge", 0.4975, 0.7467, 0.3461], ["Ge", 0.7556, 0.505, 0.3452], ["Ge", 0.125, 0.125, 0.3031], ["Ge", 0.375, 0.375, 0.3031], ["Ge", 0.125, 0.625, 0.3031], ["Ge", 0.375, 0.875, 0.3031], ["Ge", 0.625, 0.125, 0.3031], ["Ge", 0.875, 0.375, 0.3031], ["Ge", 0.625, 0.625, 0.3031], ["Ge", 0.875, 0.875, 0.3031], ["Ge", 0.0, 0.0, 0.2598], ["Ge", 0.25, 0.25, 0.2598], ["Ge", 0.0, 0.5, 0.2598], ["Ge", 0.25, 0.75, 0.2598], ["Ge", 0.5, 0.0, 0.2598], ["Ge", 0.75, 0.25, 0.2598], ["Ge", 0.5, 0.5, 0.2598], ["Ge", 0.75, 0.75, 0.2598], ["Ge", 0.125, 0.375, 0.2165], ["Ge", 0.375, 0.125, 0.2165], ["Ge", 0.125, 0.875, 0.2165], ["Ge", 0.375, 0.625, 0.2165], ["Ge", 0.625, 0.375, 0.2165], ["Ge", 0.875, 0.125, 0.2165], ["Ge", 0.625, 0.875, 0.2165], ["Ge", 0.875, 0.625, 0.2165], ["Ge", 0.0, 0.25, 0.1732], ["Ge", 0.25, 0.0, 0.1732], ["Ge", 0.0, 0.75, 0.1732], ["Ge", 0.25, 0.5, 0.1732], ["Ge", 0.5, 0.25, 0.1732], ["Ge", 0.75, 0.0, 0.1732], ["Ge", 0.5, 0.75, 0.1732], ["Ge", 0.75, 0.5, 0.1732], ["Ge", 0.125, 0.125, 0.1299], ["Ge", 0.375, 0.375, 0.1299], ["Ge", 0.125, 0.625, 0.1299], ["Ge", 0.375, 0.875, 0.1299], ["Ge", 0.625, 0.125, 0.1299], ["Ge", 0.875, 0.375, 0.1299], ["Ge", 0.625, 0.625, 0.1299], ["Ge", 0.875, 0.875, 0.1299], ["Ge", 0.9985, 0.0055, 0.0846], ["Ge", 0.2536, 0.2468, 0.0845], ["Ge", 0.0037, 0.4913, 0.0878], ["Ge", 0.2475, 0.7544, 0.0877], ["Ge", 0.5067, 0.9942, 0.0864], ["Ge", 0.7483, 0.2567, 0.0871], ["Ge", 0.4983, 0.4989, 0.0847], ["Ge", 0.7479, 0.7522, 0.0873], ["Ge", 0.1229, 0.3726, 0.0389], ["Ge", 0.4004, 0.1352, 0.0447], ["Ge", 0.1314, 0.8838, 0.043], ["Ge", 0.3669, 0.628, 0.0435], ["Ge", 0.6276, 0.3754, 0.0412], ["Ge", 0.8652, 0.1349, 0.0409], ["Ge", 0.6234, 0.8648, 0.039], ["Ge", 0.8806, 0.6256, 0.0509], ["Ge", 0.985, 0.2618, 0.991], ["Ge", 0.2822, 0.9994, 0.0066], ["Ge", 0.0177, 0.7324, 0.0092], ["Ge", 0.2198, 0.53, 0.0008], ["Ge", 0.5331, 0.2387, 0.9912], ["Ge", 0.7258, 0.0208, 0.0005], ["Ge", 0.4608, 0.7689, 0.997], ["Ge", 0.7413, 0.5292, 0.0068], ["O", 0.8339, 0.4655, 0.9677], ["O", 0.1786, 0.2261, 0.7149], ["Si", 0.1231, 0.5535, 0.8493], ["O", 0.8351, 0.2189, 0.8519], ["Si", 0.5059, 0.3943, 0.7089], ["O", 0.5901, 0.2325, 0.6265], ["O", 0.7836, 0.2788, 0.6785], ["O", 0.8109, 0.0167, 0.9563], ["O", 0.1312, 0.8068, 0.7548], ["O", 0.7221, 0.6725, 0.7359], ["O", 0.5933, 0.0834, 0.9785], ["O", 0.9587, 0.7558, 0.6108], ["Si", 0.9568, 0.7168, 0.6583], ["O", 0.621, 0.5777, 0.7997], ["O", 0.2104, 0.418, 0.6035], ["O", 0.503, 0.7911, 0.8038], ["O", 0.2252, 0.6167, 0.7242], ["O", 0.8792, 0.8507, 0.5423], ["Si", 0.4044, 0.7149, 0.5845], ["O", 0.6666, 0.4902, 0.9104], ["Si", 0.7941, 0.8424, 0.827], ["O", 0.0839, 0.7464, 0.6774], ["O", 0.6658, 0.6466, 0.6596], ["O", 0.678, 0.0656, 0.6685], ["O", 0.4222, 0.1119, 0.9253], ["O", 0.0271, 0.0969, 0.6872], ["Si", 0.6682, 0.5519, 0.7539], ["Si", 0.684, 0.0426, 0.7731], ["O", 0.5114, 0.6514, 0.8693], ["O", 0.2585, 0.2724, 0.9182], ["Zr", 0.931, 0.4381, 0.6973], ["Zr", 0.697, 0.2975, 0.5669], ["O", 0.5936, 0.2892, 0.7211], ["O", 0.793, 0.0905, 0.7462], ["O", 0.0897, 0.7656, 0.5444], ["O", 0.0971, 0.2173, 0.6038], ["O", 0.3245, 0.2208, 0.6435], ["Si", 0.72, 0.7391, 0.6922], ["O", 0.9232, 0.5783, 0.6624], ["Si", 0.2046, 0.7067, 0.5246], ["O", 0.0283, 0.9478, 0.9195], ["O", 0.8562, 0.3542, 0.4525], ["O", 0.7656, 0.016, 0.5005], ["Si", 0.3443, 0.373, 0.938], ["Si", 0.8124, 0.5125, 0.9206], ["O", 0.0757, 0.0892, 0.7689], ["O", 0.1156, 0.6346, 0.9835], ["Si", 0.6488, 0.0951, 0.493], ["O", 0.6652, 0.1815, 0.4542], ["O", 0.8492, 0.9013, 0.8663], ["Si", 0.5785, 0.6895, 0.8268], ["Si", 0.8508, 0.9026, 0.4973], ["O", 0.7002, 0.7443, 0.8449], ["Zr", 0.552, 0.9972, 0.9141], ["O", 0.5552, 0.4082, 0.578], ["O", 0.302, 0.767, 0.8375], ["Si", 0.4014, 0.8679, 0.829], ["Zr", 0.868, 0.8771, 0.9264], ["O", 0.9964, 0.256, 0.9395], ["O", 0.2967, 0.8213, 0.6962], ["O", 0.5442, 0.6897, 0.5808], ["Si", 0.2822, 0.1317, 0.9255], ["O", 0.6154, 0.2887, 0.946], ["O", 0.2193, 0.8219, 0.9118], ["O", 0.8969, 0.7898, 0.7986], ["O", 0.2459, 0.3643, 0.4617], ["O", 0.9725, 0.9463, 0.4758], ["O", 0.0449, 0.6693, 0.8597], ["Si", 0.3625, 0.3579, 0.4927], ["O", 0.5478, 0.5139, 0.7304], ["O", 0.3269, 0.7545, 0.5452], ["Zr", 0.1956, 0.0901, 0.8141], ["O", 0.4497, 0.4095, 0.9069], ["Zr", 0.7583, 0.2605, 0.7407], ["Si", 0.5869, 0.3688, 0.9069], ["Si", 0.1513, 0.5353, 0.7556], ["Si", 0.0454, 0.1663, 0.7295], ["Si", 0.144, 0.9297, 0.8931], ["O", 0.2452, 0.5605, 0.8745], ["O", 0.9035, 0.6177, 0.5494], ["O", 0.3987, 0.3197, 0.9798], ["Si", 0.7174, 0.1875, 0.6468], ["O", 0.6619, 0.1656, 0.8008], ["O", 0.05, 0.3677, 0.6603], ["O", 0.8154, 0.3931, 0.5357], ["O", 0.114, 0.9225, 0.8435], ["O", 0.2424, 0.9821, 0.6413], ["O", 0.3813, 0.8023, 0.6221], ["O", 0.4583, 0.8945, 0.8751], ["Si", 0.5854, 0.9817, 0.6935], ["O", 0.3394, 0.3884, 0.5414], ["O", 0.1281, 0.1322, 0.4571], ["O", 0.7684, 0.4482, 0.747], ["O", 0.4674, 0.4441, 0.4775], ["O", 0.0958, 0.188, 0.8484], ["O", 0.8856, 0.4379, 0.8904], ["O", 0.7927, 0.196, 0.6051], ["Si", 0.3446, 0.8958, 0.6577], ["Si", 0.872, 0.4879, 0.5668], ["O", 0.3826, 0.9002, 0.9818], ["Si", 0.697, 0.1931, 0.8497], ["O", 0.074, 0.4236, 0.8485], ["O", 0.2284, 0.0492, 0.8894], ["O", 0.7118, 0.9325, 0.8009], ["Si", 0.2712, 0.2946, 0.7466], ["O", 0.8502, 0.786, 0.6806], ["O", 0.9913, 0.4308, 0.5848], ["Zr", 0.9838, 0.2924, 0.876], ["O", 0.6262, 0.177, 0.5324], ["O", 0.628, 0.6196, 0.4524], ["O", 0.9177, 0.7882, 0.975], ["O", 0.5395, 0.009, 0.4823], ["O", 0.2967, 0.2084, 0.7835], ["Zr", 0.6047, 0.5557, 0.6139], ["O", 0.2741, 0.4913, 0.9517], ["O", 0.1459, 0.599, 0.8001], ["O", 0.62, 0.3068, 0.8641], ["O", 0.66, 0.8538, 0.9292], ["O", 0.7902, 0.7954, 0.4725], ["O", 0.6432, 0.6253, 0.9813], ["O", 0.8067, 0.6554, 0.9176], ["O", 0.2048, 0.7159, 0.476], ["O", 0.2187, 0.0878, 0.9673], ["O", 0.2051, 0.4089, 0.7636], ["O", 0.4543, 0.7098, 0.9455], ["Zr", 0.4398, 0.3145, 0.6181], ["O", 0.3451, 0.9817, 0.8092], ["O", 0.0193, 0.5217, 0.7381], ["Zr", 0.6263, 0.6829, 0.921], ["O", 0.5018, 0.4333, 0.6591], ["O", 0.7652, 0.4921, 0.6008], ["O", 0.3763, 0.3471, 0.7189], ["Si", 0.2719, 0.4913, 0.5674], ["Si", 0.9574, 0.7467, 0.562], ["O", 0.3758, 0.2145, 0.4877], ["Zr", 0.1673, 0.135, 0.6519], ["O", 0.3605, 0.5764, 0.5936], ["Si", 0.1828, 0.7516, 0.7135], ["O", 0.5761, 0.024, 0.7411], ["O", 0.4576, 0.9755, 0.6716], ["O", 0.6503, 0.0821, 0.8762], ["O", 0.6351, 0.8504, 0.6945], ["Si", 0.0807, 0.3559, 0.6124], ["O", 0.1941, 0.5666, 0.5365], ["O", 0.3722, 0.874, 0.4511], ["Zr", 0.0666, 0.7781, 0.811], ["Zr", 0.3314, 0.6996, 0.8931], ["O", 0.9494, 0.2747, 0.7359]]}, "definitions": "The barrier for holes is the channel's valence edge less the insulator's, and that for electrons is the insulator's conduction edge less the channel's. By our own rule, the glass's valence edge passes over one filled level for every 20 anions, which in oxides usually puts it 0.2 to 0.7 eV under the highest, and with nitrogen can put it further. Its conduction edge passes over up to as many empty levels that are spread over fewer than ten atoms.", "run_times": ["r²SCAN and HSE06 on the channel's crystal in our DFT code (8 atoms): 44 s on 16 vCPUs (Intel Xeon).", "melt, quench and vibrations of the glass with PET-MAD, 6 runs (111 atoms): 1,100 to 2,789 s each on 4 vCPUs (AMD EPYC, Intel Xeon).", "r²SCAN relaxation of the glass in our DFT code, 6 runs (111 atoms): 137 to 367 s each on 16 vCPUs (AMD EPYC, Intel Xeon).", "levels of the glass in our DFT code, once with HSE06 and twice with dielectric-dependent PBE0, 6 runs (111 atoms): 236 to 490 s each on 16 vCPUs (AMD EPYC, Intel Xeon).", "melt and quench of the insulator on the channel with PET-MAD, 10 runs (236 atoms): 626 to 1,889 s each on 16 vCPUs (AMD EPYC, Intel Xeon).", "r²SCAN relaxation of the stack in our DFT code, 10 runs (236 atoms): 250 to 776 s each on 16 vCPUs (AMD EPYC, Intel Xeon)."]}